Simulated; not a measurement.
{"material": "amorphous P₀.₅Sc₀.₅O₁.₂₂N₀.₅₂ on 4H-SiC", "family": "amorphous insulators on GaN and silicon carbide", "design": {"channel": "4H-SiC", "host": "P", "guest": "Sc", "share": 0.5, "nitrogen": 0.3}, "what": "one periodic stack of amorphous P₀.₅Sc₀.₅O₁.₂₂N₀.₅₂ and 4H-SiC(0001), with two interfaces", "formula": "Sc20C120H24N24O56P20Si120", "method": "Quenched from the melt with the learned potential PET-MAD, and partly relaxed in r²SCAN with the channel's inner planes held. The barriers use this stack's line-up, HSE06 edges for the channel, and dielectric-dependent PBE0 edges for the vibrating glass. The channel is two mirrored halves, whose backs are capped with hydrogen and face each other across a gap.", "check_against_measurements": {"summary": "Barriers for holes were compared with 18 photoemission values from three groups, mostly of simple oxides on GaN. A change of insulator within one group's values was 0.63 eV off, against 1.03 eV for predicting no change, but among the metal oxides alone it was hardly better than predicting no change. Barriers for electrons failed the same check (1.6 eV off, no better than no change), and oxynitrides, the interface's own dipole and the other properties are unchecked.", "properties": {"barrier for holes": {"bar": "missed, with an error in a change of 0.63 eV, where 0.5 was allowed and predicting no change gives 1.03", "least_change_taken_as_resolved": "0.65 eV"}}, "failed": {"barrier for electrons": "an error in a change of 1.63 eV, against a bar of 0.50 and 1.60 for predicting no change"}}, "caveats": ["The hybrid's gaps of these glasses can miss those of real films by about 2 eV either way. Silica's is 9.9 eV against a measured 8.9 (Afanas'ev and Stesmans, 2000), and MgO's barriers on GaN are 2.3 eV for holes and 0.1 for electrons, against a measured 1.2 and 2.8 (Supardan and colleagues, 2019)."], "caution": "Some of these results are doubtful; see the notes after them.", "quench_ps": 13.8, "barriers_ev": {"electrons": 1.567, "holes": 1.254}, "r2scan_gap_at_one_k_point_ev": 0.01, "largest_force_left_ev_angstrom": 0.25, "structure_from_learned_potential": {"lattice_angstrom": [[9.228, 5.328, 0.0], [-9.228, 5.328, 0.0], [0.0, 0.0, 45.438]], "sites_fractional": [["Si", 0.9962, 0.5078, 0.606], ["Si", 0.168, 0.8386, 0.6024], ["Si", 0.9969, 0.9998, 0.604], ["Si", 0.1674, 0.3342, 0.6057], ["Si", 0.3321, 0.6655, 0.6018], ["Si", 0.33, 0.1703, 0.6032], ["Si", 0.4957, 0.496, 0.6018], ["Si", 0.6564, 0.832, 0.6035], ["Si", 0.4989, 0.0055, 0.6004], ["Si", 0.6625, 0.3299, 0.6012], ["Si", 0.8298, 0.6671, 0.6049], ["Si", 0.8262, 0.1675, 0.6038], ["C", 0.1646, 0.6667, 0.59], ["C", 0.3328, 0.0057, 0.5887], ["C", 0.1624, 0.1664, 0.5894], ["C", 0.3314, 0.5, 0.5885], ["C", 0.4952, 0.8349, 0.5885], ["C", 0.4982, 0.3322, 0.5881], ["C", 0.6632, 0.6678, 0.5905], ["C", 0.8274, 0.9997, 0.5909], ["C", 0.6663, 0.1678, 0.5869], ["C", 0.8299, 0.5006, 0.5901], ["C", 0.9972, 0.833, 0.5895], ["C", 0.998, 0.3369, 0.5929], ["Si", 0.1657, 0.6659, 0.548], ["Si", 0.333, 0.0016, 0.5473], ["Si", 0.1659, 0.1666, 0.5481], ["Si", 0.3326, 0.4995, 0.5475], ["Si", 0.4994, 0.8334, 0.5472], ["Si", 0.4994, 0.3328, 0.5471], ["Si", 0.6664, 0.6671, 0.5482], ["Si", 0.8322, 1.0, 0.5483], ["Si", 0.667, 0.1669, 0.5465], ["Si", 0.8333, 0.5004, 0.5481], ["Si", 0.9994, 0.8333, 0.5481], ["Si", 0.9999, 0.3344, 0.5491], ["C", 0.1667, 0.5, 0.534], ["C", 0.3333, 0.8333, 0.534], ["C", 0.1667, 1.0, 0.534], ["C", 0.3333, 0.3333, 0.534], ["C", 0.5, 0.6667, 0.534], ["C", 0.5, 0.1667, 0.534], ["C", 0.6667, 0.5, 0.534], ["C", 0.8333, 0.8333, 0.534], ["C", 0.6667, 1.0, 0.534], ["C", 0.8333, 0.3333, 0.534], ["C", 0.0, 0.6667, 0.534], ["C", 0.0, 0.1667, 0.534], ["Si", 0.1667, 0.5, 0.4923], ["Si", 0.3333, 0.8333, 0.4923], ["Si", 0.1667, 1.0, 0.4923], ["Si", 0.3333, 0.3333, 0.4923], ["Si", 0.5, 0.6667, 0.4923], ["Si", 0.5, 0.1667, 0.4923], ["Si", 0.6667, 0.5, 0.4923], ["Si", 0.8333, 0.8333, 0.4923], ["Si", 0.6667, 1.0, 0.4923], ["Si", 0.8333, 0.3333, 0.4923], ["Si", 0.0, 0.6667, 0.4923], ["Si", 0.0, 0.1667, 0.4923], ["C", 0.1667, 0.6667, 0.4784], ["C", 0.3333, 0.0, 0.4784], ["C", 0.1667, 0.1667, 0.4784], ["C", 0.3333, 0.5, 0.4784], ["C", 0.5, 0.8333, 0.4784], ["C", 0.5, 0.3333, 0.4784], ["C", 0.6667, 0.6667, 0.4784], ["C", 0.8333, 0.0, 0.4784], ["C", 0.6667, 0.1667, 0.4784], ["C", 0.8333, 0.5, 0.4784], ["C", 0.0, 0.8333, 0.4784], ["C", 0.0, 0.3333, 0.4784], ["Si", 0.1667, 0.6667, 0.4369], ["Si", 0.3333, 0.0, 0.4369], ["Si", 0.1667, 0.1667, 0.4369], ["Si", 0.3333, 0.5, 0.4369], ["Si", 0.5, 0.8333, 0.4369], ["Si", 0.5, 0.3333, 0.4369], ["Si", 0.6667, 0.6667, 0.4369], ["Si", 0.8333, 0.0, 0.4369], ["Si", 0.6667, 0.1667, 0.4369], ["Si", 0.8333, 0.5, 0.4369], ["Si", 0.0, 0.8333, 0.4369], ["Si", 0.0, 0.3333, 0.4369], ["C", 1.0, 0.5, 0.4231], ["C", 0.1667, 0.8333, 0.4231], ["C", 0.0, 0.0, 0.4231], ["C", 0.1667, 0.3333, 0.4231], ["C", 0.3333, 0.6667, 0.4231], ["C", 0.3333, 0.1667, 0.4231], ["C", 0.5, 0.5, 0.4231], ["C", 0.6667, 0.8333, 0.4231], ["C", 0.5, 1.0, 0.4231], ["C", 0.6667, 0.3333, 0.4231], ["C", 0.8333, 0.6667, 0.4231], ["C", 0.8333, 0.1667, 0.4231], ["Si", 1.0, 0.5, 0.3815], ["Si", 0.1667, 0.8333, 0.3815], ["Si", 0.0, 0.0, 0.3815], ["Si", 0.1667, 0.3333, 0.3815], ["Si", 0.3333, 0.6667, 0.3815], ["Si", 0.3333, 0.1667, 0.3815], ["Si", 0.5, 0.5, 0.3815], ["Si", 0.6667, 0.8333, 0.3815], ["Si", 0.5, 1.0, 0.3815], ["Si", 0.6667, 0.3333, 0.3815], ["Si", 0.8333, 0.6667, 0.3815], ["Si", 0.8333, 0.1667, 0.3815], ["C", 0.1667, 0.6667, 0.3676], ["C", 0.3333, 0.0, 0.3676], ["C", 0.1667, 0.1667, 0.3676], ["C", 0.3333, 0.5, 0.3676], ["C", 0.5, 0.8333, 0.3676], ["C", 0.5, 0.3333, 0.3676], ["C", 0.6667, 0.6667, 0.3676], ["C", 0.8333, 0.0, 0.3676], ["C", 0.6667, 0.1667, 0.3676], ["C", 0.8333, 0.5, 0.3676], ["C", 0.0, 0.8333, 0.3676], ["C", 0.0, 0.3333, 0.3676], ["H", 0.1667, 0.6667, 0.344], ["H", 0.3333, 0.0, 0.344], ["H", 0.1667, 0.1667, 0.344], ["H", 0.3333, 0.5, 0.344], ["H", 0.5, 0.8333, 0.344], ["H", 0.5, 0.3333, 0.344], ["H", 0.6667, 0.6667, 0.344], ["H", 0.8333, 0.0, 0.344], ["H", 0.6667, 0.1667, 0.344], ["H", 0.8333, 0.5, 0.344], ["H", 0.0, 0.8333, 0.344], ["H", 0.0, 0.3333, 0.344], ["Si", 0.9996, 0.5082, 0.998], ["Si", 0.1707, 0.8367, 0.9989], ["Si", 1.0, 0.0009, 0.9985], ["Si", 0.1639, 0.3346, 0.0008], ["Si", 0.3342, 0.6684, 0.9982], ["Si", 0.3326, 0.1712, 0.0006], ["Si", 0.495, 0.4981, 0.9999], ["Si", 0.6658, 0.8329, 0.0002], ["Si", 0.5043, 0.0016, 0.9983], ["Si", 0.6629, 0.327, 0.0016], ["Si", 0.828, 0.6611, 0.0017], ["Si", 0.8323, 0.1666, 0.0003], ["C", 0.1689, 0.6697, 0.0131], ["C", 0.3361, 0.0042, 0.0126], ["C", 0.1642, 0.166, 0.0145], ["C", 0.3312, 0.5017, 0.0143], ["C", 0.4991, 0.8335, 0.0135], ["C", 0.4987, 0.3345, 0.0145], ["C", 0.6633, 0.6644, 0.014], ["C", 0.8342, 1.0, 0.0135], ["C", 0.667, 0.1635, 0.0152], ["C", 0.8315, 0.4975, 0.0145], ["C", 0.9993, 0.8325, 0.0126], ["C", 0.9984, 0.3377, 0.0128], ["Si", 0.1673, 0.6671, 0.0547], ["Si", 0.3342, 0.0009, 0.0547], ["Si", 0.1661, 0.1663, 0.0555], ["Si", 0.3331, 0.5008, 0.0553], ["Si", 0.4996, 0.8334, 0.0549], ["Si", 0.4995, 0.3336, 0.0556], ["Si", 0.6656, 0.6659, 0.0554], ["Si", 0.8336, 0.0001, 0.0551], ["Si", 0.6666, 0.1655, 0.0557], ["Si", 0.8335, 0.4994, 0.0556], ["Si", 0.0002, 0.8335, 0.0548], ["Si", 0.9997, 0.3347, 0.0548], ["C", 0.1667, 0.5, 0.0691], ["C", 0.3333, 0.8333, 0.0691], ["C", 0.1667, 1.0, 0.0691], ["C", 0.3333, 0.3333, 0.0691], ["C", 0.5, 0.6667, 0.0691], ["C", 0.5, 0.1667, 0.0691], ["C", 0.6667, 0.5, 0.0691], ["C", 0.8333, 0.8333, 0.0691], ["C", 0.6667, 1.0, 0.0691], ["C", 0.8333, 0.3333, 0.0691], ["C", 0.0, 0.6667, 0.0691], ["C", 0.0, 0.1667, 0.0691], ["Si", 0.1667, 0.5, 0.1108], ["Si", 0.3333, 0.8333, 0.1108], ["Si", 0.1667, 1.0, 0.1108], ["Si", 0.3333, 0.3333, 0.1108], ["Si", 0.5, 0.6667, 0.1108], ["Si", 0.5, 0.1667, 0.1108], ["Si", 0.6667, 0.5, 0.1108], ["Si", 0.8333, 0.8333, 0.1108], ["Si", 0.6667, 1.0, 0.1108], ["Si", 0.8333, 0.3333, 0.1108], ["Si", 0.0, 0.6667, 0.1108], ["Si", 0.0, 0.1667, 0.1108], ["C", 0.1667, 0.6667, 0.1247], ["C", 0.3333, 0.0, 0.1247], ["C", 0.1667, 0.1667, 0.1247], ["C", 0.3333, 0.5, 0.1247], ["C", 0.5, 0.8333, 0.1247], ["C", 0.5, 0.3333, 0.1247], ["C", 0.6667, 0.6667, 0.1247], ["C", 0.8333, 0.0, 0.1247], ["C", 0.6667, 0.1667, 0.1247], ["C", 0.8333, 0.5, 0.1247], ["C", 0.0, 0.8333, 0.1247], ["C", 0.0, 0.3333, 0.1247], ["Si", 0.1667, 0.6667, 0.1662], ["Si", 0.3333, 0.0, 0.1662], ["Si", 0.1667, 0.1667, 0.1662], ["Si", 0.3333, 0.5, 0.1662], ["Si", 0.5, 0.8333, 0.1662], ["Si", 0.5, 0.3333, 0.1662], ["Si", 0.6667, 0.6667, 0.1662], ["Si", 0.8333, 0.0, 0.1662], ["Si", 0.6667, 0.1667, 0.1662], ["Si", 0.8333, 0.5, 0.1662], ["Si", 0.0, 0.8333, 0.1662], ["Si", 0.0, 0.3333, 0.1662], ["C", 1.0, 0.5, 0.18], ["C", 0.1667, 0.8333, 0.18], ["C", 0.0, 0.0, 0.18], ["C", 0.1667, 0.3333, 0.18], ["C", 0.3333, 0.6667, 0.18], ["C", 0.3333, 0.1667, 0.18], ["C", 0.5, 0.5, 0.18], ["C", 0.6667, 0.8333, 0.18], ["C", 0.5, 1.0, 0.18], ["C", 0.6667, 0.3333, 0.18], ["C", 0.8333, 0.6667, 0.18], ["C", 0.8333, 0.1667, 0.18], ["Si", 1.0, 0.5, 0.2217], ["Si", 0.1667, 0.8333, 0.2217], ["Si", 0.0, 0.0, 0.2217], ["Si", 0.1667, 0.3333, 0.2217], ["Si", 0.3333, 0.6667, 0.2217], ["Si", 0.3333, 0.1667, 0.2217], ["Si", 0.5, 0.5, 0.2217], ["Si", 0.6667, 0.8333, 0.2217], ["Si", 0.5, 1.0, 0.2217], ["Si", 0.6667, 0.3333, 0.2217], ["Si", 0.8333, 0.6667, 0.2217], ["Si", 0.8333, 0.1667, 0.2217], ["C", 0.1667, 0.6667, 0.2355], ["C", 0.3333, 0.0, 0.2355], ["C", 0.1667, 0.1667, 0.2355], ["C", 0.3333, 0.5, 0.2355], ["C", 0.5, 0.8333, 0.2355], ["C", 0.5, 0.3333, 0.2355], ["C", 0.6667, 0.6667, 0.2355], ["C", 0.8333, 0.0, 0.2355], ["C", 0.6667, 0.1667, 0.2355], ["C", 0.8333, 0.5, 0.2355], ["C", 0.0, 0.8333, 0.2355], ["C", 0.0, 0.3333, 0.2355], ["H", 0.1667, 0.6667, 0.2591], ["H", 0.3333, 0.0, 0.2591], ["H", 0.1667, 0.1667, 0.2591], ["H", 0.3333, 0.5, 0.2591], ["H", 0.5, 0.8333, 0.2591], ["H", 0.5, 0.3333, 0.2591], ["H", 0.6667, 0.6667, 0.2591], ["H", 0.8333, 0.0, 0.2591], ["H", 0.6667, 0.1667, 0.2591], ["H", 0.8333, 0.5, 0.2591], ["H", 0.0, 0.8333, 0.2591], ["H", 0.0, 0.3333, 0.2591], ["N", 0.7924, 0.4671, 0.6859], ["O", 0.0368, 0.9756, 0.7083], ["O", 0.0842, 0.1042, 0.8061], ["N", 0.7885, 0.4942, 0.8729], ["O", 0.8352, 0.1655, 0.9641], ["O", 0.0801, 0.698, 0.8295], ["P", 0.9553, 0.5866, 0.7542], ["N", 0.7681, 0.485, 0.816], ["N", 0.5077, 0.7957, 0.8538], ["N", 0.1705, 0.3269, 0.9633], ["P", 0.5479, 0.8478, 0.8867], ["N", 0.5204, 0.3187, 0.8454], ["Sc", 0.9156, 0.2821, 0.8651], ["O", 0.3392, 0.9377, 0.8101], ["N", 0.5828, 0.2465, 0.9023], ["P", 0.6954, 0.3944, 0.8449], ["P", 0.4848, 0.7453, 0.6614], ["O", 0.5184, 0.0303, 0.6364], ["P", 0.32, 0.338, 0.9518], ["Sc", 0.16, 0.9063, 0.7347], ["Sc", 0.3923, 0.3396, 0.8788], ["O", 0.6232, 0.9453, 0.7339], ["O", 0.5233, 0.8839, 0.7899], ["N", 0.3161, 0.4378, 0.8534], ["O", 0.8827, 0.1619, 0.8034], ["O", 0.9939, 0.5423, 0.6426], ["N", 0.1959, 0.3401, 0.642], ["N", 0.3079, 0.5639, 0.7441], ["O", 0.4069, 0.235, 0.7893], ["P", 0.0552, 0.0473, 0.87], ["O", 0.4629, 0.5937, 0.7941], ["O", 0.186, 0.8528, 0.9632], ["O", 0.3371, 0.1969, 0.6395], ["N", 0.9766, 0.7141, 0.9206], ["O", 0.0043, 0.8899, 0.8632], ["O", 0.243, 0.1061, 0.7491], ["Sc", 0.5241, 0.6837, 0.938], ["P", 0.775, 0.4035, 0.7874], ["P", 0.5545, 0.1381, 0.8732], ["O", 0.5017, 0.6332, 0.6782], ["O", 0.3264, 0.1967, 0.9639], ["O", 0.0389, 0.563, 0.7297], ["P", 0.6489, 0.1634, 0.6529], ["O", 0.521, 0.0084, 0.9629], ["Sc", 0.5019, 0.1482, 0.8167], ["N", 0.9555, 0.106, 0.8535], ["O", 0.006, 0.7452, 0.7592], ["O", 0.6224, 0.8213, 0.6398], ["P", 0.6804, 0.4262, 0.9007], ["Sc", 0.751, 0.107, 0.7669], ["O", 0.5013, 0.1797, 0.7394], ["P", 0.3614, 0.8456, 0.7877], ["Sc", 0.0713, 0.3929, 0.7452], ["Sc", 0.5986, 0.7792, 0.8164], ["O", 0.0446, 0.0612, 0.904], ["O", 0.2709, 0.9229, 0.7008], ["P", 0.9032, 0.5942, 0.9444], ["P", 0.3207, 0.554, 0.778], ["O", 0.4408, 0.3758, 0.7443], ["N", 0.7044, 0.2355, 0.851], ["P", 0.7153, 0.8724, 0.7258], ["Sc", 0.2083, 0.714, 0.9282], ["O", 0.5823, 0.4908, 0.9041], ["P", 0.0019, 0.0787, 0.7257], ["Sc", 0.476, 0.9851, 0.7115], ["Sc", 0.2857, 0.6024, 0.8619], ["Sc", 0.7185, 0.3268, 0.7174], ["Sc", 0.2749, 0.2952, 0.8185], ["N", 0.7808, 0.4818, 0.7558], ["O", 0.2215, 0.8809, 0.9023], ["O", 0.66, 0.8265, 0.9033], ["O", 0.2162, 0.1458, 0.8607], ["N", 0.0918, 0.2404, 0.7234], ["O", 0.812, 0.6378, 0.9654], ["O", 0.1918, 0.8558, 0.6371], ["N", 0.466, 0.482, 0.9621], ["O", 0.4789, 0.4654, 0.6373], ["O", 0.7896, 0.1643, 0.64], ["P", 0.8888, 0.5838, 0.6638], ["O", 0.4057, 0.7425, 0.9055], ["O", 0.6555, 0.3004, 0.6373], ["O", 0.0743, 0.4648, 0.8343], ["O", 0.2966, 0.3152, 0.9188], ["O", 0.3653, 0.3496, 0.6854], ["O", 0.2034, 0.3986, 0.788], ["O", 0.7632, 0.8914, 0.6936], ["O", 0.8131, 0.9067, 0.8134], ["O", 0.6498, 0.3003, 0.9671], ["O", 0.1311, 0.5961, 0.8892], ["O", 0.9856, 0.992, 0.6394], ["Sc", 0.1117, 0.9318, 0.9307], ["O", 0.3266, 0.8705, 0.7565], ["P", 0.3998, 0.2256, 0.7546], ["Sc", 0.4466, 0.5264, 0.717], ["N", 0.8259, 0.6617, 0.6423], ["O", 0.783, 0.4523, 0.9276], ["O", 0.5915, 0.0151, 0.8929], ["O", 0.0065, 0.7236, 0.6817], ["N", 0.0035, 0.5461, 0.961], ["Sc", 0.9067, 0.8533, 0.6703], ["P", 0.3343, 0.3378, 0.6529], ["P", 0.089, 0.5815, 0.8126], ["O", 0.8512, 0.2661, 0.7398], ["O", 0.0073, 0.0088, 0.9624], ["O", 0.6616, 0.8182, 0.9649], ["N", 0.8618, 0.9855, 0.7456], ["N", 0.4395, 0.8326, 0.6816], ["N", 0.9792, 0.5001, 0.7843], ["P", 0.9351, 0.066, 0.8177], ["O", 0.3468, 0.6725, 0.6386], ["N", 0.2625, 0.6644, 0.7975], ["Sc", 0.2215, 0.7705, 0.6711], ["O", 0.3413, 0.6745, 0.9619], ["Sc", 0.6693, 0.1719, 0.9391], ["Sc", 0.992, 0.1763, 0.9358], ["Sc", 0.0406, 0.7219, 0.8759], ["N", 0.6294, 0.154, 0.6863], ["N", 0.6794, 0.2341, 0.7881], ["O", 0.6366, 0.7146, 0.7349], ["O", 0.8958, 0.2408, 0.9064]]}, "structure_after_r2scan": {"lattice_angstrom": [[9.228, 5.328, 0.0], [-9.228, 5.328, 0.0], [0.0, 0.0, 45.438]], "sites_fractional": [["Si", 0.9976, 0.5025, 0.6043], ["Si", 0.1684, 0.837, 0.6028], ["Si", 0.9983, 0.9978, 0.6038], ["Si", 0.1689, 0.3321, 0.6053], ["Si", 0.334, 0.6644, 0.6018], ["Si", 0.3308, 0.168, 0.6027], ["Si", 0.497, 0.4939, 0.6017], ["Si", 0.6592, 0.8294, 0.6031], ["Si", 0.5007, 0.0041, 0.6004], ["Si", 0.6639, 0.3283, 0.601], ["Si", 0.8336, 0.6649, 0.6046], ["Si", 0.8282, 0.1652, 0.603], ["C", 0.1662, 0.6658, 0.5901], ["C", 0.3335, 0.0029, 0.5889], ["C", 0.1632, 0.1644, 0.5891], ["C", 0.3329, 0.4992, 0.5885], ["C", 0.4974, 0.8339, 0.5887], ["C", 0.4996, 0.3305, 0.588], ["C", 0.6657, 0.6652, 0.5906], ["C", 0.829, 0.9977, 0.5907], ["C", 0.6672, 0.1663, 0.5868], ["C", 0.8312, 0.4982, 0.5897], ["C", 0.9985, 0.8316, 0.5894], ["C", 0.9994, 0.3339, 0.5921], ["Si", 0.1662, 0.666, 0.548], ["Si", 0.3331, 0.0011, 0.5474], ["Si", 0.1659, 0.1661, 0.548], ["Si", 0.3329, 0.4995, 0.5476], ["Si", 0.4996, 0.8333, 0.5473], ["Si", 0.4998, 0.3325, 0.5471], ["Si", 0.6668, 0.6665, 0.5482], ["Si", 0.8324, 0.9995, 0.5483], ["Si", 0.667, 0.1667, 0.5465], ["Si", 0.8332, 0.4999, 0.5479], ["Si", 0.9997, 0.833, 0.5481], ["Si", 0.0002, 0.3336, 0.5488], ["C", 0.1667, 0.5, 0.534], ["C", 0.3333, 0.8333, 0.534], ["C", 0.1667, 1.0, 0.534], ["C", 0.3333, 0.3333, 0.534], ["C", 0.5, 0.6667, 0.534], ["C", 0.5, 0.1667, 0.534], ["C", 0.6667, 0.5, 0.534], ["C", 0.8333, 0.8333, 0.534], ["C", 0.6667, 1.0, 0.534], ["C", 0.8333, 0.3333, 0.534], ["C", 0.0, 0.6667, 0.534], ["C", 0.0, 0.1667, 0.534], ["Si", 0.1667, 0.5, 0.4923], ["Si", 0.3333, 0.8333, 0.4923], ["Si", 0.1667, 1.0, 0.4923], ["Si", 0.3333, 0.3333, 0.4923], ["Si", 0.5, 0.6667, 0.4923], ["Si", 0.5, 0.1667, 0.4923], ["Si", 0.6667, 0.5, 0.4923], ["Si", 0.8333, 0.8333, 0.4923], ["Si", 0.6667, 1.0, 0.4923], ["Si", 0.8333, 0.3333, 0.4923], ["Si", 0.0, 0.6667, 0.4923], ["Si", 0.0, 0.1667, 0.4923], ["C", 0.1667, 0.6667, 0.4784], ["C", 0.3333, 0.0, 0.4784], ["C", 0.1667, 0.1667, 0.4784], ["C", 0.3333, 0.5, 0.4784], ["C", 0.5, 0.8333, 0.4784], ["C", 0.5, 0.3333, 0.4784], ["C", 0.6667, 0.6667, 0.4784], ["C", 0.8333, 0.0, 0.4784], ["C", 0.6667, 0.1667, 0.4784], ["C", 0.8333, 0.5, 0.4784], ["C", 0.0, 0.8333, 0.4784], ["C", 0.0, 0.3333, 0.4784], ["Si", 0.1667, 0.6667, 0.4369], ["Si", 0.3333, 0.0, 0.4369], ["Si", 0.1667, 0.1667, 0.4369], ["Si", 0.3333, 0.5, 0.4369], ["Si", 0.5, 0.8333, 0.4369], ["Si", 0.5, 0.3333, 0.4369], ["Si", 0.6667, 0.6667, 0.4369], ["Si", 0.8333, 0.0, 0.4369], ["Si", 0.6667, 0.1667, 0.4369], ["Si", 0.8333, 0.5, 0.4369], ["Si", 0.0, 0.8333, 0.4369], ["Si", 0.0, 0.3333, 0.4369], ["C", 1.0, 0.5, 0.4231], ["C", 0.1667, 0.8333, 0.4231], ["C", 0.0, 0.0, 0.4231], ["C", 0.1667, 0.3333, 0.4231], ["C", 0.3333, 0.6667, 0.4231], ["C", 0.3333, 0.1667, 0.4231], ["C", 0.5, 0.5, 0.4231], ["C", 0.6667, 0.8333, 0.4231], ["C", 0.5, 1.0, 0.4231], ["C", 0.6667, 0.3333, 0.4231], ["C", 0.8333, 0.6667, 0.4231], ["C", 0.8333, 0.1667, 0.4231], ["Si", 1.0, 0.5, 0.3815], ["Si", 0.1667, 0.8333, 0.3815], ["Si", 0.0, 0.0, 0.3815], ["Si", 0.1667, 0.3333, 0.3815], ["Si", 0.3333, 0.6667, 0.3815], ["Si", 0.3333, 0.1667, 0.3815], ["Si", 0.5, 0.5, 0.3815], ["Si", 0.6667, 0.8333, 0.3815], ["Si", 0.5, 1.0, 0.3815], ["Si", 0.6667, 0.3333, 0.3815], ["Si", 0.8333, 0.6667, 0.3815], ["Si", 0.8333, 0.1667, 0.3815], ["C", 0.1667, 0.6667, 0.3676], ["C", 0.3333, 0.0, 0.3676], ["C", 0.1667, 0.1667, 0.3676], ["C", 0.3333, 0.5, 0.3676], ["C", 0.5, 0.8333, 0.3676], ["C", 0.5, 0.3333, 0.3676], ["C", 0.6667, 0.6667, 0.3676], ["C", 0.8333, 0.0, 0.3676], ["C", 0.6667, 0.1667, 0.3676], ["C", 0.8333, 0.5, 0.3676], ["C", 0.0, 0.8333, 0.3676], ["C", 0.0, 0.3333, 0.3676], ["H", 0.1667, 0.6667, 0.344], ["H", 0.3333, 0.0, 0.344], ["H", 0.1667, 0.1667, 0.344], ["H", 0.3333, 0.5, 0.344], ["H", 0.5, 0.8333, 0.344], ["H", 0.5, 0.3333, 0.344], ["H", 0.6667, 0.6667, 0.344], ["H", 0.8333, 0.0, 0.344], ["H", 0.6667, 0.1667, 0.344], ["H", 0.8333, 0.5, 0.344], ["H", 0.0, 0.8333, 0.344], ["H", 0.0, 0.3333, 0.344], ["Si", 0.0031, 0.5089, 0.9985], ["Si", 0.1725, 0.8373, 0.9991], ["Si", 0.0018, 0.0006, 0.9986], ["Si", 0.1656, 0.3344, 0.0009], ["Si", 0.3364, 0.6686, 0.9985], ["Si", 0.3341, 0.1711, 0.0011], ["Si", 0.497, 0.4981, 0.0003], ["Si", 0.6678, 0.8334, 0.0004], ["Si", 0.5041, 0.0009, 0.9989], ["Si", 0.6641, 0.3285, 0.0016], ["Si", 0.8306, 0.6616, 0.0012], ["Si", 0.8345, 0.1672, 0.0003], ["C", 0.1711, 0.6703, 0.0133], ["C", 0.3368, 0.0041, 0.013], ["C", 0.1653, 0.1657, 0.0146], ["C", 0.3325, 0.5017, 0.0143], ["C", 0.5007, 0.8335, 0.0137], ["C", 0.4999, 0.3343, 0.0148], ["C", 0.6658, 0.6648, 0.0137], ["C", 0.8357, 0.0003, 0.0134], ["C", 0.6683, 0.1641, 0.0149], ["C", 0.833, 0.4978, 0.0143], ["C", 0.0005, 0.8321, 0.0125], ["C", 1.0, 0.3375, 0.0128], ["Si", 0.168, 0.6674, 0.0548], ["Si", 0.3344, 0.001, 0.0549], ["Si", 0.1662, 0.1662, 0.0555], ["Si", 0.3333, 0.5009, 0.0553], ["Si", 0.4999, 0.8335, 0.055], ["Si", 0.4999, 0.3338, 0.0557], ["Si", 0.6661, 0.6659, 0.0553], ["Si", 0.834, 0.0003, 0.055], ["Si", 0.6671, 0.1658, 0.0556], ["Si", 0.8337, 0.4995, 0.0554], ["Si", 0.0005, 0.8335, 0.0548], ["Si", 0.0001, 0.3348, 0.0549], ["C", 0.1667, 0.5, 0.0691], ["C", 0.3333, 0.8333, 0.0691], ["C", 0.1667, 1.0, 0.0691], ["C", 0.3333, 0.3333, 0.0691], ["C", 0.5, 0.6667, 0.0691], ["C", 0.5, 0.1667, 0.0691], ["C", 0.6667, 0.5, 0.0691], ["C", 0.8333, 0.8333, 0.0691], ["C", 0.6667, 1.0, 0.0691], ["C", 0.8333, 0.3333, 0.0691], ["C", 0.0, 0.6667, 0.0691], ["C", 0.0, 0.1667, 0.0691], ["Si", 0.1667, 0.5, 0.1108], ["Si", 0.3333, 0.8333, 0.1108], ["Si", 0.1667, 1.0, 0.1108], ["Si", 0.3333, 0.3333, 0.1108], ["Si", 0.5, 0.6667, 0.1108], ["Si", 0.5, 0.1667, 0.1108], ["Si", 0.6667, 0.5, 0.1108], ["Si", 0.8333, 0.8333, 0.1108], ["Si", 0.6667, 1.0, 0.1108], ["Si", 0.8333, 0.3333, 0.1108], ["Si", 0.0, 0.6667, 0.1108], ["Si", 0.0, 0.1667, 0.1108], ["C", 0.1667, 0.6667, 0.1247], ["C", 0.3333, 0.0, 0.1247], ["C", 0.1667, 0.1667, 0.1247], ["C", 0.3333, 0.5, 0.1247], ["C", 0.5, 0.8333, 0.1247], ["C", 0.5, 0.3333, 0.1247], ["C", 0.6667, 0.6667, 0.1247], ["C", 0.8333, 0.0, 0.1247], ["C", 0.6667, 0.1667, 0.1247], ["C", 0.8333, 0.5, 0.1247], ["C", 0.0, 0.8333, 0.1247], ["C", 0.0, 0.3333, 0.1247], ["Si", 0.1667, 0.6667, 0.1662], ["Si", 0.3333, 0.0, 0.1662], ["Si", 0.1667, 0.1667, 0.1662], ["Si", 0.3333, 0.5, 0.1662], ["Si", 0.5, 0.8333, 0.1662], ["Si", 0.5, 0.3333, 0.1662], ["Si", 0.6667, 0.6667, 0.1662], ["Si", 0.8333, 0.0, 0.1662], ["Si", 0.6667, 0.1667, 0.1662], ["Si", 0.8333, 0.5, 0.1662], ["Si", 0.0, 0.8333, 0.1662], ["Si", 0.0, 0.3333, 0.1662], ["C", 1.0, 0.5, 0.18], ["C", 0.1667, 0.8333, 0.18], ["C", 0.0, 0.0, 0.18], ["C", 0.1667, 0.3333, 0.18], ["C", 0.3333, 0.6667, 0.18], ["C", 0.3333, 0.1667, 0.18], ["C", 0.5, 0.5, 0.18], ["C", 0.6667, 0.8333, 0.18], ["C", 0.5, 1.0, 0.18], ["C", 0.6667, 0.3333, 0.18], ["C", 0.8333, 0.6667, 0.18], ["C", 0.8333, 0.1667, 0.18], ["Si", 1.0, 0.5, 0.2217], ["Si", 0.1667, 0.8333, 0.2217], ["Si", 0.0, 0.0, 0.2217], ["Si", 0.1667, 0.3333, 0.2217], ["Si", 0.3333, 0.6667, 0.2217], ["Si", 0.3333, 0.1667, 0.2217], ["Si", 0.5, 0.5, 0.2217], ["Si", 0.6667, 0.8333, 0.2217], ["Si", 0.5, 1.0, 0.2217], ["Si", 0.6667, 0.3333, 0.2217], ["Si", 0.8333, 0.6667, 0.2217], ["Si", 0.8333, 0.1667, 0.2217], ["C", 0.1667, 0.6667, 0.2355], ["C", 0.3333, 0.0, 0.2355], ["C", 0.1667, 0.1667, 0.2355], ["C", 0.3333, 0.5, 0.2355], ["C", 0.5, 0.8333, 0.2355], ["C", 0.5, 0.3333, 0.2355], ["C", 0.6667, 0.6667, 0.2355], ["C", 0.8333, 0.0, 0.2355], ["C", 0.6667, 0.1667, 0.2355], ["C", 0.8333, 0.5, 0.2355], ["C", 0.0, 0.8333, 0.2355], ["C", 0.0, 0.3333, 0.2355], ["H", 0.1667, 0.6667, 0.2591], ["H", 0.3333, 0.0, 0.2591], ["H", 0.1667, 0.1667, 0.2591], ["H", 0.3333, 0.5, 0.2591], ["H", 0.5, 0.8333, 0.2591], ["H", 0.5, 0.3333, 0.2591], ["H", 0.6667, 0.6667, 0.2591], ["H", 0.8333, 0.0, 0.2591], ["H", 0.6667, 0.1667, 0.2591], ["H", 0.8333, 0.5, 0.2591], ["H", 0.0, 0.8333, 0.2591], ["H", 0.0, 0.3333, 0.2591], ["N", 0.8026, 0.4578, 0.6854], ["O", 0.06, 0.9614, 0.7095], ["O", 0.1232, 0.097, 0.8064], ["N", 0.7967, 0.493, 0.8731], ["O", 0.8373, 0.1664, 0.9638], ["O", 0.1043, 0.697, 0.8299], ["P", 0.9769, 0.5637, 0.7551], ["N", 0.784, 0.4728, 0.8165], ["N", 0.5299, 0.803, 0.8543], ["N", 0.1733, 0.3251, 0.9633], ["P", 0.5656, 0.8497, 0.8876], ["N", 0.531, 0.3097, 0.8451], ["Sc", 0.9462, 0.2965, 0.8659], ["O", 0.3605, 0.9348, 0.8093], ["N", 0.5925, 0.2459, 0.9029], ["P", 0.7084, 0.3896, 0.8457], ["P", 0.4925, 0.7388, 0.6612], ["O", 0.5211, 0.0309, 0.6366], ["P", 0.3235, 0.3373, 0.9524], ["Sc", 0.1856, 0.8968, 0.7369], ["Sc", 0.4109, 0.3366, 0.8819], ["O", 0.6414, 0.927, 0.7325], ["O", 0.5505, 0.8869, 0.7907], ["N", 0.3527, 0.4461, 0.8552], ["O", 0.9629, 0.1962, 0.7938], ["O", 0.9931, 0.5238, 0.6412], ["N", 0.1971, 0.3365, 0.6416], ["N", 0.3232, 0.544, 0.7465], ["O", 0.4507, 0.2385, 0.7892], ["P", 0.0733, 0.0543, 0.869], ["O", 0.5028, 0.6085, 0.7942], ["O", 0.1897, 0.8538, 0.9633], ["O", 0.3372, 0.1924, 0.639], ["N", 0.9865, 0.7142, 0.9202], ["O", 0.0198, 0.8969, 0.8614], ["O", 0.2841, 0.0966, 0.7502], ["Sc", 0.5294, 0.6826, 0.939], ["P", 0.8006, 0.3887, 0.7894], ["P", 0.5764, 0.138, 0.8749], ["O", 0.4985, 0.623, 0.6785], ["O", 0.3294, 0.1966, 0.9642], ["O", 0.0441, 0.5206, 0.7306], ["P", 0.6553, 0.1625, 0.6525], ["O", 0.5168, 0.0053, 0.9633], ["Sc", 0.5308, 0.1394, 0.8167], ["N", 0.9901, 0.1281, 0.8502], ["O", 0.0305, 0.7234, 0.758], ["O", 0.6265, 0.8113, 0.6394], ["P", 0.6942, 0.4259, 0.9017], ["Sc", 0.7692, 0.0781, 0.7686], ["O", 0.5432, 0.1728, 0.7415], ["P", 0.3865, 0.8408, 0.7881], ["Sc", 0.0833, 0.3545, 0.7542], ["Sc", 0.6307, 0.7872, 0.8181], ["O", 0.0529, 0.0635, 0.9028], ["O", 0.2896, 0.9154, 0.7019], ["P", 0.9129, 0.5956, 0.9445], ["P", 0.3528, 0.5507, 0.78], ["O", 0.4749, 0.3645, 0.742], ["N", 0.7227, 0.2345, 0.853], ["P", 0.7307, 0.851, 0.7248], ["Sc", 0.216, 0.7145, 0.9298], ["O", 0.5977, 0.4914, 0.9058], ["P", 0.0198, 0.0586, 0.7279], ["Sc", 0.4976, 0.9796, 0.7127], ["Sc", 0.3112, 0.6062, 0.8636], ["Sc", 0.7552, 0.3146, 0.7189], ["Sc", 0.3179, 0.2906, 0.8216], ["N", 0.8026, 0.46, 0.7574], ["O", 0.2317, 0.8846, 0.9026], ["O", 0.6774, 0.8314, 0.9044], ["O", 0.2385, 0.1496, 0.8621], ["N", 0.1196, 0.2194, 0.7297], ["O", 0.8189, 0.6379, 0.9647], ["O", 0.1855, 0.8517, 0.6379], ["N", 0.4688, 0.4815, 0.9624], ["O", 0.4792, 0.4614, 0.6371], ["O", 0.7932, 0.1617, 0.6393], ["P", 0.9023, 0.5742, 0.6623], ["O", 0.4209, 0.7445, 0.9052], ["O", 0.6611, 0.3006, 0.6375], ["O", 0.1065, 0.4674, 0.8361], ["O", 0.3034, 0.3159, 0.9193], ["O", 0.3643, 0.3398, 0.6849], ["O", 0.2483, 0.3983, 0.793], ["O", 0.7828, 0.8719, 0.6927], ["O", 0.8346, 0.9445, 0.8095], ["O", 0.6483, 0.3036, 0.9669], ["O", 0.148, 0.6008, 0.8895], ["O", 0.9883, 0.9876, 0.6392], ["Sc", 0.1168, 0.9325, 0.9311], ["O", 0.3523, 0.8596, 0.7564], ["P", 0.4385, 0.2202, 0.7548], ["Sc", 0.4534, 0.5081, 0.7173], ["N", 0.8422, 0.6584, 0.6423], ["O", 0.7989, 0.4508, 0.9277], ["O", 0.6066, 0.0182, 0.8942], ["O", 0.0192, 0.6991, 0.6823], ["N", 0.0128, 0.5491, 0.9614], ["Sc", 0.9383, 0.8528, 0.6703], ["P", 0.3349, 0.3324, 0.6525], ["P", 0.1187, 0.5817, 0.814], ["O", 0.8652, 0.2341, 0.7405], ["O", 0.0097, 0.0068, 0.9623], ["O", 0.6651, 0.8205, 0.965], ["N", 0.8745, 0.958, 0.7455], ["N", 0.4581, 0.8357, 0.6808], ["N", 0.0056, 0.491, 0.7866], ["P", 0.9815, 0.0901, 0.8143], ["O", 0.3501, 0.6722, 0.6389], ["N", 0.2906, 0.6625, 0.7988], ["Sc", 0.2425, 0.7745, 0.6703], ["O", 0.3458, 0.6743, 0.962], ["Sc", 0.667, 0.1694, 0.9415], ["Sc", 0.9973, 0.1729, 0.9365], ["Sc", 0.0629, 0.7308, 0.8763], ["N", 0.6426, 0.1542, 0.6862], ["N", 0.7157, 0.2188, 0.7916], ["O", 0.648, 0.6927, 0.733], ["O", 0.9207, 0.2479, 0.9057]]}, "definitions": "The barrier for holes is the channel's valence edge less the insulator's, and that for electrons is the insulator's conduction edge less the channel's. By our own rule, the glass's valence edge passes over one filled level for every 20 anions, which in oxides usually puts it 0.2 to 0.7 eV under the highest, and with nitrogen can put it further. Its conduction edge passes over up to as many empty levels that are spread over fewer than ten atoms.", "notes_on_the_results": {"known_limit": "Against 12 measured cases on GaN and SiC, ten of this method's conduction edges were within about 0.8 eV, as often high as low. MgO's was about 3 eV too low, and that of an oxide of Al and Ti 1.5 eV too high. So a change in the barrier for electrons between insulators was no better than predicting none. "}, "run_times": ["r²SCAN and HSE06 on the channel's crystal (8 atoms): 8 s on 16 vCPUs (Intel Xeon).", "melt, quench and vibrations of the glass with PET-MAD, 6 runs (115 atoms): 2,564 to 2,860 s each on 4 vCPUs (AMD EPYC).", "r²SCAN relaxation of the glass in the DFT code, 6 runs (115 atoms): 207 to 854 s each on 16 vCPUs (AMD EPYC, Intel Xeon).", "levels of the glass in the DFT code, once with HSE06 and twice with dielectric-dependent PBE0, 6 runs (115 atoms): 261 to 494 s each on 16 vCPUs (AMD EPYC).", "melt and quench of the insulator on the channel with PET-MAD, 10 runs (288 atoms): 838 to 5,578 s each on 16 vCPUs (AMD EPYC, Intel Xeon).", "r²SCAN relaxation of the stack in the DFT code, 10 runs (384 atoms): 232 to 477 s each on 16 vCPUs (AMD EPYC, Intel Xeon)."]}